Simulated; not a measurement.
{"formula": "Y2Te5", "space_group": "Cmcm", "property": "band gap", "method": {"name": "HSE06, without phonons or spin–orbit coupling, but for the values that name the coupling", "program": "dft", "known_error": "In our tests HSE06 closed several narrow gaps, of up to 0.3 eV, and an optical one of 0.75 eV. A zero can also be false where the real crystal has a lower symmetry."}, "notes": ["The calculation keeps the crystal's symmetry, so it could miss a gap that needs orbitals or charges to order, or atoms to pair."], "structure": {"cell": {"a": 4.364, "b": 43.56, "c": 4.352}, "sites": [["Y", "4c", 0, 0.099, 0.25], ["Y", "4c", 0, 0.3072, 0.25], ["Te", "4c", 0, 0.1732, 0.25], ["Te", "4c", 0, 0.379, 0.25], ["Te", "4c", 0, 0.5429, 0.25], ["Te", "4c", 0, 0.7502, 0.25], ["Te", "4c", 0, 0.9572, 0.25]], "relaxed_in": "r²SCAN+rVV10", "starting_structure": "a calculated one, made by putting other elements into a structure from the Materials Project or the Crystallography Open Database and relaxing it with the learned potential PET-OMat"}, "values": {"band_gap_eV": 0.0, "band_gap_with_spin_orbit_eV": 0.0}, "ground_state": {"method": "r²SCAN+rVV10", "program": "dft", "energy_above_hull_meV_per_atom": 12, "band_gap_eV": 0.0, "band_gap_with_spin_orbit_eV": 0.0, "magnetic_order": "none"}, "notes_on_the_results": {"notes": ["When HSE06 is made self-consistent with spin–orbit coupling, there is still no gap."]}, "run_times": {"this_property": ["HSE06 single point with band energies (14 atoms, 42 k-points, bands at 11 k-points): 64 s on 32 vCPUs (AMD EPYC).", "r²SCAN+SOC single point with band energies (14 atoms, 72 k-points, with a search for the band edges over many further k-points): 90 s on 16 vCPUs (AMD EPYC).", "HSE06+SOC single point with band energies (14 atoms, 42 k-points, bands at 3 k-points): 10 min on 16 vCPUs (AMD EPYC).", "r²SCAN single point (14 atoms, 42 k-points): 14 s on 4 vCPUs (AMD EPYC).", "r²SCAN single point (14 atoms, 240 k-points): 11 s on 16 vCPUs (AMD EPYC).", "r²SCAN single point with band energies (14 atoms, 108 k-points, bands at 120 k-points): 14 s on 16 vCPUs (AMD EPYC).", "Together these used 3.9 vCPU-hours."]}}